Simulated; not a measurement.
{"film": "amorphous In–Ga–Zn oxide (In:Ga:Zn = 2:3:1)", "defect": "one H in an oxygen vacancy", "method": "Plane-wave PAW DFT in VASP 6.6.1, with the potentials In_d, Ga_d_GW, Zn, O and H, at 450 eV, in a periodic amorphous cell of about 72 metal atoms, made self-consistent at the one k-point (¼, ¼, ¼). Each run begins with a rough one in PBEsol, which in a charged cell gives a BRMIX warning, as it starts from neutral atoms. Every run is a single point at a structure that r²SCAN relaxed in our DFT code, in a cell that a learned potential had quenched. A defect's structure is a minimum from a search about one site. It needn't be the lowest there, nor its charge the stable one. The cell has one defect for about 100 O, and a uniform background cancels any charge. Its O are matched to the perfect film's by the least movement, which also names any vacant site, and a distance from the defect is from the nearest of that site and its H. r²SCAN and LAK are meta-GGAs, and HSE06 is a screened hybrid. A quadrupole coupling, as NMR sees it, is C_Q = eQV_zz/h, where V_zz is the largest principal value in size of the electric field gradient at the nucleus, with the atoms at rest and no spin. η is that tensor's asymmetry, from 0 to 1, and near 1 the sign of C_Q means little. Q is 2.85783 for ²H, −25.58 for ¹⁷O, 772 for ¹¹⁵In, 107 for ⁷¹Ga and 122 for ⁶⁷Zn, in mb (Pyykkö, Mol. Phys. 116, 1328, 2018), the last good to 8%. The cores are frozen, so their polarisation is left out. The atoms described are any H, any hydroxyl's O, the nearest metal to any H on metal and, where electrons are trapped, the nearby metal or pair of metals whose spheres gain most s electrons in r²SCAN. Beside an H, those must also match the metals that hold the electrons in our DFT code. If that leaves no O or no metal, the most changed one is added, which is that within 4 Å whose 1s level the defect moves most, up or down. In, Ga and Zn count as bonded to O within 2.65, 2.35 and 2.5 Å, and to H within 2.45, 2.2 and 2.25, and H to O within 1.3.", "film's_making": "The film is modelled by 8 cubic, periodic and stoichiometric cells of 174 atoms, with no surface and no hydrogen of their own. A learned potential cooled each from a melt, at 10 K/ps from 1,900 to 700 K, at no pressure. r²SCAN relaxed the cells to zero pressure, though a cube keeps a shear stress of about 1 GPa, and aged them: it put a vacancy (neutral, and +2) or a proton at each O, or a hydride beside each metal atom, relaxed, undid that and relaxed again, and kept any form that was over 0.04 eV lower with no O–O or metal–metal bond. A wider search can still find lower ones. A sputtered or ALD film isn't made so, and its structure may differ.", "known_errors": "Against PySCF's r²SCAN with all electrons in 11 small molecules, the gradients at In, Ga and Zn were on average 10 to 12% too small with the usual potentials, and 2 to 4% with semicore ones, which free the next s and p shells. With either they were about 4% too small at O, and 3% too large at H. In four cells of amorphous InGaZnO₄, semicore potentials raised In's by 10%, Ga's by 9% and Zn's by 4%. No value here is corrected for that. In five defects' cells with the usual potentials, a cutoff of 600 eV or four k-points moved an element's in r²SCAN by under 1% on average. No larger cell was tried, and no second code has repeated a film.", "lab_check": "Against seven measured couplings of Zn, Ga and O in crystalline oxides and hydroxides, r²SCAN's median miss was 20%, which misses our bar of 15%, LAK's 20% and HSE06's 18%. r²SCAN's were 20 to 26% too small at three Ga, 43% at the one Zn, and up to 17% too large at three O. With semicore potentials, which we tried afterwards, its median miss was 18%. We found none at In or H, or in a film.", "series": "Quadrupole couplings: single H atoms in oxygen vacancies in amorphous In–Ga–Zn oxide (In:Ga:Zn = 2:3:1)", "cell": {"name": "cell 6, site 72", "atoms_with_no_defect": "In24 Ga36 Zn12 O102", "side_Å": 13.13, "film's_density_g/cm³": 5.81}, "charge": "−1", "hydrogen_is": "H on metal", "metals_about_the_vacant_site_in_the_perfect_film": "InGa2", "atoms_within_4_Å_of_the_defect_or_described_below,_by_their_numbers_in_this_cell,_xyz_in_Å": "the vacant site: -1.22 -1.22 -1.17; H 173: 0.00 0.00 0.00; Ga 46: -1.66 -0.69 -2.56; Ga 54: -2.39 -1.99 -0.43; In 20: 1.41 0.55 0.99; In 16: 0.83 -2.00 -0.53; O 85: -0.88 -2.79 0.63; O 140: 2.16 -0.42 -1.17; O 147: -0.90 -0.21 2.43; O 159: 1.32 -1.57 1.65; O 116: -2.18 1.08 -2.31; O 166: 0.36 2.03 -1.88; O 78: -0.16 -0.68 -3.71; O 151: 0.94 -2.74 -2.50; O 149: -3.09 -1.32 -3.63; O 114: -3.53 -3.28 -1.22; O 142: -3.66 -1.50 0.91; Ga 42: -0.48 -2.05 2.48; O 167: 1.81 2.68 0.56; Ga 47: -4.35 -2.09 -2.46; O 162: 1.29 1.36 2.99; In 15: 1.46 0.85 -3.13; O 143: -4.69 -0.43 -1.64; Ga 43: 0.94 3.43 -0.86; Ga 41: -1.47 2.78 -2.03; O 139: 3.60 0.76 1.08; Ga 32: 0.87 -2.33 -4.26; In 17: -3.05 -0.30 2.57", "about_this_form": ["Its H is bonded as at charge +1, and metals nearby trap the two further electrons. Except in Ga-rich films with no In, such forms nearly always lie over their site's form at +1 in HSE06, even with the Fermi level at the conduction edge."], "nuclei": [{"nucleus": "²H of atom 173", "is": "an H on metal", "neighbours_(and_how_many_O_each_metal_has)": "In at 1.81 Å (5 O), In at 2.23 Å (5 O); nearest O at 2.49 and 2.60 Å", "C_Q_MHz": {"r²SCAN": 0.041, "LAK": 0.043, "HSE06": 0.042}, "η": {"r²SCAN": 0.42, "LAK": 0.41, "HSE06": 0.44}}, {"nucleus": "¹⁷O of atom 140", "is": "the most changed O within 4 Å", "neighbours_(and_how_many_O_each_metal_has)": "Ga at 1.84 Å (4 O), In at 2.17 Å (5 O), In at 2.44 Å (6 O), In at 2.49 Å (5 O)", "from_the_defect_Å": 2.49, "in_the_perfect_film": "Ga at 1.89 Å (4 O), In at 2.18 Å (6 O), In at 2.19 Å (5 O)", "moved_from_there_Å": 0.28, "in_the_perfect_film_in_r²SCAN": {"C_Q_MHz": -3.57, "η": 0.16}, "C_Q_MHz": {"r²SCAN": 3.07, "LAK": 2.94, "HSE06": 3.18}, "η": {"r²SCAN": 0.62, "LAK": 0.65, "HSE06": 0.6}}, {"nucleus": "¹¹⁵In of atom 20", "is": "the nearest metal to an H on metal", "neighbours": "O at 2.16, 2.20, 2.21, 2.22 and 2.49 Å; H at 1.81 Å; nearest metal Ga at 3.02 Å", "from_the_defect_Å": 1.81, "in_the_perfect_film": "O at 2.11, 2.13, 2.13, 2.18 and 2.19 Å; nearest metal Ga at 2.95 Å", "moved_from_there_Å": 0.33, "in_the_perfect_film_in_r²SCAN": {"C_Q_MHz": 317, "η": 0.25}, "C_Q_MHz": {"r²SCAN": -304, "LAK": -302, "HSE06": -321}, "η": {"r²SCAN": 0.28, "LAK": 0.28, "HSE06": 0.28}}, {"nucleus": "⁷¹Ga of atom 54", "is": "a metal with a share of the trapped electrons", "neighbours": "O at 1.89, 1.91 and 2.01 Å; nearest metal Ga at 2.60 Å", "from_the_defect_Å": 1.58, "in_the_perfect_film": "O at 1.84, 1.84, 1.84 and 1.92 Å; nearest metal Ga at 2.93 Å", "moved_from_there_Å": 0.34, "s_electrons_gained_in_r²SCAN": 0.1, "in_the_perfect_film_in_r²SCAN": {"C_Q_MHz": 22.0, "η": 0.6}, "C_Q_MHz": {"r²SCAN": -22.0, "LAK": -23.2, "HSE06": -22.9}, "η": {"r²SCAN": 0.83, "LAK": 0.78, "HSE06": 0.82}}, {"nucleus": "⁷¹Ga of atom 46", "is": "a metal with a share of the trapped electrons", "neighbours": "O at 1.87, 1.89 and 1.90 Å; nearest metal Ga at 2.60 Å", "from_the_defect_Å": 1.55, "in_the_perfect_film": "O at 1.83, 1.84, 1.85 and 1.85 Å; nearest metal Ga at 3.14 Å", "moved_from_there_Å": 0.34, "s_electrons_gained_in_r²SCAN": 0.07, "in_the_perfect_film_in_r²SCAN": {"C_Q_MHz": -8.6, "η": 0.53}, "C_Q_MHz": {"r²SCAN": -7.3, "LAK": -8.6, "HSE06": -7.9}, "η": {"r²SCAN": 0.63, "LAK": 0.57, "HSE06": 0.58}}], "other_atoms_within_4_Å": {"columns": "the atom (and its neighbours), its distance from the defect in Å, C_Q in MHz in the perfect film in r²SCAN, the same here in r²SCAN, LAK and HSE06, and η here in r²SCAN", "rows": ["In 16 (5 O and 1 H, was 6 O) 2.23 119 151 151 159 0.50", "O 85 (InGa2Zn) 2.41 2.61 -1.70 1.72 -1.70 0.99", "O 147 (InGa2) 2.60 3.76 4.64 4.51 4.69 0.34", "O 159 (In2Ga2) 2.63 2.97 2.13 2.04 2.23 0.95", "O 116 (InGa2) 2.74 4.30 4.22 3.81 4.49 0.89", "O 166 (InGa2) 2.79 4.58 5.22 4.85 5.40 0.50", "O 78 (In2Ga2) 2.81 -3.53 -3.74 -3.58 -3.82 0.81", "O 151 (InGa2) 2.96 4.45 4.39 4.04 4.61 0.93", "O 149 (Ga3) 3.09 5.88 5.60 5.24 5.73 0.13", "O 114 (InGa2) 3.10 6.07 5.74 5.40 5.91 0.54", "O 142 (InGa2) 3.22 6.27 6.18 5.85 6.37 0.57", "Ga 42 (5 O) 3.25 12.6 15.1 15.1 15.5 0.25", "O 167 (InGa2) 3.28 3.74 2.86 2.66 3.00 0.71", "Ga 47 (4 O) 3.50 8.7 10.2 10.3 10.6 0.48", "O 162 (In2GaZn) 3.53 -2.85 -2.37 -2.24 -2.53 0.26", "In 15 (6 O, was 5 O) 3.56 -296 -325 -323 -342 0.30", "O 143 (InGa2) 3.59 4.96 4.84 4.57 5.02 0.51", "Ga 43 (4 O) 3.66 18.8 16.3 16.2 16.9 0.47", "Ga 41 (5 O) 3.74 -10.7 -10.5 -10.7 -10.9 0.11", "O 139 (In2Ga) 3.83 4.28 4.92 4.61 5.15 0.45", "Ga 32 (5 O) 3.90 -36.7 -35.8 -36.0 -37.1 0.58", "In 17 (6 O) 3.99 62 -62 -61 -66 0.72"]}, "run_times": ["r²SCAN ground state, with core levels and field gradients, in VASP, 2 runs (174 atoms): 623 to 710 s each on 16 vCPUs (AMD EPYC, Intel Xeon).", "LAK ground state, with core levels and field gradients, in VASP (174 atoms): 543 s on 16 vCPUs (Intel Xeon).", "HSE06 ground state, with core levels and field gradients, in VASP (174 atoms): 4,222 s on 16 vCPUs (AMD EPYC)."]}